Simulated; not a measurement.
{"formula": "InCr2Te4", "space_group": "Fd-3m", "property": "Bader charges", "method": {"name": "r²SCAN+rVV10, with Bader's analysis of the density", "program": "our DFT code", "known_error": "In our tests on over 100 crystals, our DFT code's and VASP's mean charges of an element differed by 0.01 e in the median, and by about 0.3 e at most, in perchlorates, where our DFT code's match a calculation with all the electrons."}, "notes": ["A Bader charge is not an oxidation state: in a salt it's usually smaller, and in an alloy it also counts how the atoms share the space.", "Our own script averages the atoms' charges, and gives any maximum of the density on a bond between two like atoms of a non-metal or metalloid to those atoms.", "Electrons between the atoms, as in an electride, count as an atom's unless the density has a maximum there.", "The values leave out spin–orbit coupling.", "The remaining notes are on the crystal's structure and ground state.", "r²SCAN+rVV10 can give a metal moments that are too large, or that the real one lacks, and can choose the wrong order."], "values": {"mean_charges_e": {"In": 0.74, "Cr": 1.0, "Te": -0.69}, "mean_basin_volumes_Å3": {"In": 26.1, "Cr": 12.9, "Te": 37.6}}, "structure": {"origin_choice": 2, "cell": {"a": 11.738}, "sites": [["In", "8a", 0.125, 0.125, 0.125], ["Cr", "16d", 0.5, 0.5, 0.5], ["Te", "32e", 0.2641, 0.2641, 0.2641]], "relaxed_in": "r²SCAN+rVV10", "starting_structure": "a calculated one from the Alexandria database"}, "ground_state": {"method": "r²SCAN+rVV10", "program": "our DFT code", "energy_above_hull_meV_per_atom": 21, "magnetic_order": "ferromagnetic"}, "run_times": {"this_property": ["Our DFT code, r²SCAN+rVV10 single point with Bader charges (14 atoms, 6×6×6 k-mesh, spin-polarised): 38 s on 16 vCPUs (Intel Xeon)."]}}